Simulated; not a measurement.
{"formula": "SrMgSi2", "space_group": "Pnma", "property": "shifts of the vibrations at Γ with pressure", "method": {"name": "harmonic modes at Γ, from force constants by perturbation theory in r²SCAN, in cells with 2% less and more volume, with the shape and atoms relaxed", "program": "The DFT code, with our own scripts for the modes and their slopes", "known_error": "In our only test on a metal, Sb, the slope was nearly twice the measured one, while in 14 insulators without moments, half of 62 measured slopes, all under 10 cm⁻¹ per GPa, were met within 0.4."}, "notes": ["A Grüneisen parameter is −d ln ν/d ln V, and a slope is that times the frequency over the bulk modulus, both at zero pressure and 0 K.", "In our tests, two codes' Grüneisen parameters differed by up to 0.15 for lines above 170 cm⁻¹, and mostly by up to 0.4 for those from 90 to 150, and none under 90 was compared. For a line near 90 cm⁻¹ that pressure softens fast, they were −5.9 and −4.4.", "In our tests on 20 non-magnetic metals in r²SCAN, 1.5 times the k-points along each axis changed the highest line's Grüneisen parameter by 3% or less in 18, and by 10 and 14% in the other two.", "The k-points can move a metal's low modes far: in our tests a denser mesh raised one by half in one metal, and made a large imaginary one real in another."], "caution": "Some of these results are doubtful; see the notes after them.", "structure": {"cell": {"a": 14.397, "b": 4.439, "c": 11.397}, "sites": [["Sr", "4c", 0.0621, 0.25, 0.2403], ["Sr", "4c", 0.3045, 0.25, 0.478], ["Mg", "4c", 0.0596, 0.25, 0.5583], ["Mg", "4c", 0.3109, 0.25, 0.1817], ["Si", "4c", 0.0317, 0.25, 0.9714], ["Si", "4c", 0.1067, 0.25, 0.7889], ["Si", "4c", 0.2765, 0.25, 0.7759], ["Si", "4c", 0.3679, 0.25, 0.9534]], "relaxed_in": "r²SCAN", "starting_structure": "a calculated one from the Materials Project"}, "values": {"highest_mode_slope_cm-1_per_GPa": 8.8, "highest_mode_gruneisen_parameter": 1.14, "least_gruneisen_parameter_of_modes_from_50_cm-1": 0.7, "modes": [{"frequency_cm-1": 71, "symmetry": "B3u", "allowed_in": "infrared", "gruneisen_parameter": 0.7, "slope_cm-1_per_GPa": 0.9, "kinetic_energy_and_motion": "Sr 69%, Si 22%"}, {"frequency_cm-1": 73, "symmetry": "Ag", "allowed_in": "Raman", "gruneisen_parameter": 0.9, "slope_cm-1_per_GPa": 1.2, "kinetic_energy_and_motion": "Sr 69%, Si 20%"}, {"frequency_cm-1": 77, "symmetry": "Au", "allowed_in": "neither Raman nor infrared", "gruneisen_parameter": 2.2, "slope_cm-1_per_GPa": 2.9, "kinetic_energy_and_motion": "Sr 74%, Si 24%"}, {"frequency_cm-1": 79, "symmetry": "B3g", "allowed_in": "Raman", "gruneisen_parameter": 2.1, "slope_cm-1_per_GPa": 2.9, "kinetic_energy_and_motion": "Sr 71%, Si 20%"}, {"frequency_cm-1": 83, "symmetry": "B1g", "allowed_in": "Raman", "gruneisen_parameter": 1.6, "slope_cm-1_per_GPa": 2.3, "kinetic_energy_and_motion": "Sr 78%, Si 16%"}, {"frequency_cm-1": 86, "symmetry": "Au", "allowed_in": "neither Raman nor infrared", "gruneisen_parameter": 1.4, "slope_cm-1_per_GPa": 2.1, "kinetic_energy_and_motion": "Sr 68%, Si 22%"}, {"frequency_cm-1": 87, "symmetry": "Ag", "allowed_in": "Raman", "gruneisen_parameter": 1.0, "slope_cm-1_per_GPa": 1.5, "kinetic_energy_and_motion": "Sr 74%"}, {"frequency_cm-1": 88, "symmetry": "B1u", "allowed_in": "infrared", "gruneisen_parameter": 0.9, "slope_cm-1_per_GPa": 1.4, "kinetic_energy_and_motion": "Sr 75%, Si 22%"}, {"frequency_cm-1": 95, "symmetry": "B3g", "allowed_in": "Raman", "gruneisen_parameter": 1.9, "slope_cm-1_per_GPa": 3.2, "kinetic_energy_and_motion": "Sr 86%"}, {"frequency_cm-1": 99, "symmetry": "B2g", "allowed_in": "Raman", "gruneisen_parameter": 1.3, "slope_cm-1_per_GPa": 2.2, "kinetic_energy_and_motion": "Sr 85%"}, {"frequency_cm-1": 103, "symmetry": "B2u", "allowed_in": "infrared", "gruneisen_parameter": 1.8, "slope_cm-1_per_GPa": 3.2, "kinetic_energy_and_motion": "Sr 83%"}, {"frequency_cm-1": 104, "symmetry": "B1g", "allowed_in": "Raman", "gruneisen_parameter": 1.9, "slope_cm-1_per_GPa": 3.5, "kinetic_energy_and_motion": "Sr 95%"}, {"frequency_cm-1": 105, "symmetry": "B3u", "allowed_in": "infrared", "gruneisen_parameter": 1.4, "slope_cm-1_per_GPa": 2.7, "kinetic_energy_and_motion": "Sr 77%"}, {"frequency_cm-1": 108, "symmetry": "B1u", "allowed_in": "infrared", "gruneisen_parameter": 1.5, "slope_cm-1_per_GPa": 2.8, "kinetic_energy_and_motion": "Sr 87%"}, {"frequency_cm-1": 110, "symmetry": "B2g", "allowed_in": "Raman", "gruneisen_parameter": 1.7, "slope_cm-1_per_GPa": 3.3, "kinetic_energy_and_motion": "Sr 91%"}, {"frequency_cm-1": 110, "symmetry": "Ag", "allowed_in": "Raman", "gruneisen_parameter": 1.6, "slope_cm-1_per_GPa": 3.0, "kinetic_energy_and_motion": "Sr 91%"}, {"frequency_cm-1": 114, "symmetry": "B1u", "allowed_in": "infrared", "gruneisen_parameter": 1.7, "slope_cm-1_per_GPa": 3.3, "kinetic_energy_and_motion": "Sr 95%"}, {"frequency_cm-1": 117, "symmetry": "B3u", "allowed_in": "infrared", "gruneisen_parameter": 1.8, "slope_cm-1_per_GPa": 3.6, "kinetic_energy_and_motion": "Sr 93%"}, {"frequency_cm-1": 118, "symmetry": "Au", "allowed_in": "neither Raman nor infrared", "gruneisen_parameter": 1.6, "slope_cm-1_per_GPa": 3.4, "kinetic_energy_and_motion": "Si 44%, Mg 40%, Sr 16%"}, {"frequency_cm-1": 120, "symmetry": "B2g", "allowed_in": "Raman", "gruneisen_parameter": 1.7, "slope_cm-1_per_GPa": 3.6, "kinetic_energy_and_motion": "Sr 95%"}, {"frequency_cm-1": 120, "symmetry": "Ag", "allowed_in": "Raman", "gruneisen_parameter": 1.6, "slope_cm-1_per_GPa": 3.3, "kinetic_energy_and_motion": "Sr 88%"}, {"frequency_cm-1": 121, "symmetry": "B2g", "allowed_in": "Raman", "gruneisen_parameter": 1.6, "slope_cm-1_per_GPa": 3.4, "kinetic_energy_and_motion": "Sr 92%"}, {"frequency_cm-1": 126, "symmetry": "B2u", "allowed_in": "infrared", "gruneisen_parameter": 1.6, "slope_cm-1_per_GPa": 3.5, "kinetic_energy_and_motion": "Si 44%, Mg 33%, Sr 23%"}, {"frequency_cm-1": 131, "symmetry": "B1u", "allowed_in": "infrared", "gruneisen_parameter": 1.5, "slope_cm-1_per_GPa": 3.5, "kinetic_energy_and_motion": "Si 43%, Mg 38%, Sr 19%"}, {"frequency_cm-1": 138, "symmetry": "B3u", "allowed_in": "infrared", "gruneisen_parameter": 1.2, "slope_cm-1_per_GPa": 3.0, "kinetic_energy_and_motion": "Si 37%, Sr 34%, Mg 29%"}, {"frequency_cm-1": 141, "symmetry": "Au", "allowed_in": "neither Raman nor infrared", "gruneisen_parameter": 1.1, "slope_cm-1_per_GPa": 2.8, "kinetic_energy_and_motion": "Si 70%, Mg 26%"}, {"frequency_cm-1": 143, "symmetry": "B1g", "allowed_in": "Raman", "gruneisen_parameter": 1.5, "slope_cm-1_per_GPa": 3.8, "kinetic_energy_and_motion": "Si 48%, Mg 35%, Sr 18%"}, {"frequency_cm-1": 144, "symmetry": "B3g", "allowed_in": "Raman", "gruneisen_parameter": 1.6, "slope_cm-1_per_GPa": 4.0, "kinetic_energy_and_motion": "Si 41%, Sr 33%, Mg 26%"}, {"frequency_cm-1": 146, "symmetry": "B2u", "allowed_in": "infrared", "gruneisen_parameter": 1.0, "slope_cm-1_per_GPa": 2.6, "kinetic_energy_and_motion": "Si 65%, Mg 30%"}, {"frequency_cm-1": 152, "symmetry": "B2u", "allowed_in": "infrared", "gruneisen_parameter": 1.6, "slope_cm-1_per_GPa": 4.4, "kinetic_energy_and_motion": "Si 62%, Sr 35%"}, {"frequency_cm-1": 154, "symmetry": "Au", "allowed_in": "neither Raman nor infrared", "gruneisen_parameter": 1.4, "slope_cm-1_per_GPa": 3.7, "kinetic_energy_and_motion": "Si 69%, Sr 29%"}, {"frequency_cm-1": 155, "symmetry": "Ag", "allowed_in": "Raman", "gruneisen_parameter": 1.3, "slope_cm-1_per_GPa": 3.5, "kinetic_energy_and_motion": "Si 51%, Mg 25%, Sr 23%"}, {"frequency_cm-1": 158, "symmetry": "B1u", "allowed_in": "infrared", "gruneisen_parameter": 1.4, "slope_cm-1_per_GPa": 4.0, "kinetic_energy_and_motion": "Si 54%, Sr 30%, Mg 17%"}, {"frequency_cm-1": 162, "symmetry": "B2g", "allowed_in": "Raman", "gruneisen_parameter": 0.9, "slope_cm-1_per_GPa": 2.6, "kinetic_energy_and_motion": "Si 59%, Mg 23%, Sr 19%"}, {"frequency_cm-1": 164, "symmetry": "B3u", "allowed_in": "infrared", "gruneisen_parameter": 1.4, "slope_cm-1_per_GPa": 3.9, "kinetic_energy_and_motion": "Si 51%, Sr 30%, Mg 20%"}, {"frequency_cm-1": 166, "symmetry": "B1u", "allowed_in": "infrared", "gruneisen_parameter": 1.1, "slope_cm-1_per_GPa": 3.2, "kinetic_energy_and_motion": "Si 50%, Mg 44%"}, {"frequency_cm-1": 167, "symmetry": "B3g", "allowed_in": "Raman", "gruneisen_parameter": 1.1, "slope_cm-1_per_GPa": 3.3, "kinetic_energy_and_motion": "Si 71%, Mg 28%"}, {"frequency_cm-1": 167, "symmetry": "B1g", "allowed_in": "Raman", "gruneisen_parameter": 1.3, "slope_cm-1_per_GPa": 3.8, "kinetic_energy_and_motion": "Si 68%, Mg 25%"}, {"frequency_cm-1": 174, "symmetry": "B2g", "allowed_in": "Raman", "gruneisen_parameter": 1.14, "slope_cm-1_per_GPa": 3.5, "kinetic_energy_and_motion": "Si 59%, Mg 33%"}, {"frequency_cm-1": 174, "symmetry": "Ag", "allowed_in": "Raman", "gruneisen_parameter": 0.71, "slope_cm-1_per_GPa": 2.2, "kinetic_energy_and_motion": "Si 85%"}, {"frequency_cm-1": 176, "symmetry": "B2u", "allowed_in": "infrared", "gruneisen_parameter": 1.84, "slope_cm-1_per_GPa": 5.7, "kinetic_energy_and_motion": "Si 97%"}, {"frequency_cm-1": 177, "symmetry": "Au", "allowed_in": "neither Raman nor infrared", "gruneisen_parameter": 1.77, "slope_cm-1_per_GPa": 5.5, "kinetic_energy_and_motion": "Si 86%"}, {"frequency_cm-1": 179, "symmetry": "B1g", "allowed_in": "Raman", "gruneisen_parameter": 1.74, "slope_cm-1_per_GPa": 5.5, "kinetic_energy_and_motion": "Si 97%"}, {"frequency_cm-1": 183, "symmetry": "B3u", "allowed_in": "infrared", "gruneisen_parameter": 1.52, "slope_cm-1_per_GPa": 4.9, "kinetic_energy_and_motion": "Si 69%, Sr 18%"}, {"frequency_cm-1": 184, "symmetry": "B2g", "allowed_in": "Raman", "gruneisen_parameter": 1.25, "slope_cm-1_per_GPa": 4.0, "kinetic_energy_and_motion": "Si 61%, Mg 36%"}, {"frequency_cm-1": 184, "symmetry": "B3g", "allowed_in": "Raman", "gruneisen_parameter": 1.74, "slope_cm-1_per_GPa": 5.7, "kinetic_energy_and_motion": "Si 92%"}, {"frequency_cm-1": 190, "symmetry": "Ag", "allowed_in": "Raman", "gruneisen_parameter": 1.24, "slope_cm-1_per_GPa": 4.1, "kinetic_energy_and_motion": "Mg 51%, Sr 25%, Si 23%"}, {"frequency_cm-1": 193, "symmetry": "B1u", "allowed_in": "infrared", "gruneisen_parameter": 1.09, "slope_cm-1_per_GPa": 3.7, "kinetic_energy_and_motion": "Si 53%, Mg 36%"}, {"frequency_cm-1": 194, "symmetry": "B3u", "allowed_in": "infrared", "gruneisen_parameter": 1.24, "slope_cm-1_per_GPa": 4.2, "kinetic_energy_and_motion": "Mg 75%, Si 19%"}, {"frequency_cm-1": 195, "symmetry": "Ag", "allowed_in": "Raman", "gruneisen_parameter": 1.22, "slope_cm-1_per_GPa": 4.2, "kinetic_energy_and_motion": "Si 62%, Mg 32%"}, {"frequency_cm-1": 202, "symmetry": "B3u", "allowed_in": "infrared", "gruneisen_parameter": 1.01, "slope_cm-1_per_GPa": 3.6, "kinetic_energy_and_motion": "Si 76%"}, {"frequency_cm-1": 204, "symmetry": "B2g", "allowed_in": "Raman", "gruneisen_parameter": 0.85, "slope_cm-1_per_GPa": 3.0, "kinetic_energy_and_motion": "Si 68%, Mg 31%"}, {"frequency_cm-1": 206, "symmetry": "B1u", "allowed_in": "infrared", "gruneisen_parameter": 1.11, "slope_cm-1_per_GPa": 4.0, "kinetic_energy_and_motion": "Si 61%, Mg 27%"}, {"frequency_cm-1": 208, "symmetry": "B2g", "allowed_in": "Raman", "gruneisen_parameter": 1.22, "slope_cm-1_per_GPa": 4.5, "kinetic_energy_and_motion": "Si 72%, Mg 26%"}, {"frequency_cm-1": 211, "symmetry": "B1u", "allowed_in": "infrared", "gruneisen_parameter": 1.0, "slope_cm-1_per_GPa": 3.7, "kinetic_energy_and_motion": "Si 48%, Mg 43%"}, {"frequency_cm-1": 213, "symmetry": "B2g", "allowed_in": "Raman", "gruneisen_parameter": 1.19, "slope_cm-1_per_GPa": 4.5, "kinetic_energy_and_motion": "Mg 50%, Si 49%"}, {"frequency_cm-1": 217, "symmetry": "Ag", "allowed_in": "Raman", "gruneisen_parameter": 1.1, "slope_cm-1_per_GPa": 4.2, "kinetic_energy_and_motion": "Mg 50%, Si 48%"}, {"frequency_cm-1": 217, "symmetry": "B3u", "allowed_in": "infrared", "gruneisen_parameter": 1.05, "slope_cm-1_per_GPa": 4.0, "kinetic_energy_and_motion": "Si 60%, Mg 37%"}, {"frequency_cm-1": 220, "symmetry": "Ag", "allowed_in": "Raman", "gruneisen_parameter": 1.39, "slope_cm-1_per_GPa": 5.4, "kinetic_energy_and_motion": "Mg 63%, Si 34%"}, {"frequency_cm-1": 227, "symmetry": "B2g", "allowed_in": "Raman", "gruneisen_parameter": 1.38, "slope_cm-1_per_GPa": 5.5, "kinetic_energy_and_motion": "Mg 84%"}, {"frequency_cm-1": 253, "symmetry": "B3u", "allowed_in": "infrared", "gruneisen_parameter": 1.4, "slope_cm-1_per_GPa": 6.2, "kinetic_energy_and_motion": "Mg 73%, Si 24%"}, {"frequency_cm-1": 255, "symmetry": "B1u", "allowed_in": "infrared", "gruneisen_parameter": 1.52, "slope_cm-1_per_GPa": 6.8, "kinetic_energy_and_motion": "Mg 53%, Si 46%"}, {"frequency_cm-1": 262, "symmetry": "Ag", "allowed_in": "Raman", "gruneisen_parameter": 1.09, "slope_cm-1_per_GPa": 5.0, "kinetic_energy_and_motion": "Si 66%, Mg 33%"}, {"frequency_cm-1": 266, "symmetry": "B3u", "allowed_in": "infrared", "gruneisen_parameter": 1.29, "slope_cm-1_per_GPa": 6.1, "kinetic_energy_and_motion": "Si 61%, Mg 38%"}, {"frequency_cm-1": 271, "symmetry": "B1u", "allowed_in": "infrared", "gruneisen_parameter": 1.5, "slope_cm-1_per_GPa": 7.2, "kinetic_energy_and_motion": "Si 50%, Mg 49%"}, {"frequency_cm-1": 275, "symmetry": "B2u", "allowed_in": "infrared", "gruneisen_parameter": 1.57, "slope_cm-1_per_GPa": 7.6, "kinetic_energy_and_motion": "Mg 51%, Si 49%"}, {"frequency_cm-1": 276, "symmetry": "B2g", "allowed_in": "Raman", "gruneisen_parameter": 1.56, "slope_cm-1_per_GPa": 7.6, "kinetic_energy_and_motion": "Mg 50%, Si 49%"}, {"frequency_cm-1": 277, "symmetry": "B3u", "allowed_in": "infrared", "gruneisen_parameter": 1.41, "slope_cm-1_per_GPa": 6.9, "kinetic_energy_and_motion": "Si 64%, Mg 36%"}, {"frequency_cm-1": 278, "symmetry": "Ag", "allowed_in": "Raman", "gruneisen_parameter": 1.58, "slope_cm-1_per_GPa": 7.7, "kinetic_energy_and_motion": "Mg 50%, Si 49%"}, {"frequency_cm-1": 279, "symmetry": "B1u", "allowed_in": "infrared", "gruneisen_parameter": 1.37, "slope_cm-1_per_GPa": 6.7, "kinetic_energy_and_motion": "Si 65%, Mg 35%"}, {"frequency_cm-1": 281, "symmetry": "Au", "allowed_in": "neither Raman nor infrared", "gruneisen_parameter": 1.45, "slope_cm-1_per_GPa": 7.2, "kinetic_energy_and_motion": "Si 51%, Mg 49%"}, {"frequency_cm-1": 287, "symmetry": "B3g", "allowed_in": "Raman", "gruneisen_parameter": 1.69, "slope_cm-1_per_GPa": 8.6, "kinetic_energy_and_motion": "Mg 63%, Si 37%"}, {"frequency_cm-1": 294, "symmetry": "B1g", "allowed_in": "Raman", "gruneisen_parameter": 1.69, "slope_cm-1_per_GPa": 8.7, "kinetic_energy_and_motion": "Mg 57%, Si 43%"}, {"frequency_cm-1": 294, "symmetry": "Au", "allowed_in": "neither Raman nor infrared", "gruneisen_parameter": 1.7, "slope_cm-1_per_GPa": 8.8, "kinetic_energy_and_motion": "Mg 65%, Si 35%"}, {"frequency_cm-1": 299, "symmetry": "Ag", "allowed_in": "Raman", "gruneisen_parameter": 1.46, "slope_cm-1_per_GPa": 7.7, "kinetic_energy_and_motion": "Mg 50%, Si 49%"}, {"frequency_cm-1": 300, "symmetry": "B2u", "allowed_in": "infrared", "gruneisen_parameter": 1.59, "slope_cm-1_per_GPa": 8.4, "kinetic_energy_and_motion": "Mg 65%, Si 35%"}, {"frequency_cm-1": 300, "symmetry": "B1g", "allowed_in": "Raman", "gruneisen_parameter": 1.61, "slope_cm-1_per_GPa": 8.5, "kinetic_energy_and_motion": "Mg 70%, Si 29%"}, {"frequency_cm-1": 304, "symmetry": "B3g", "allowed_in": "Raman", "gruneisen_parameter": 1.73, "slope_cm-1_per_GPa": 9.3, "kinetic_energy_and_motion": "Mg 60%, Si 40%"}, {"frequency_cm-1": 311, "symmetry": "B2g", "allowed_in": "Raman", "gruneisen_parameter": 1.32, "slope_cm-1_per_GPa": 7.2, "kinetic_energy_and_motion": "Si 51%, Mg 49%"}, {"frequency_cm-1": 315, "symmetry": "B3u", "allowed_in": "infrared", "gruneisen_parameter": 1.5, "slope_cm-1_per_GPa": 8.3, "kinetic_energy_and_motion": "Si 78%, Mg 21%"}, {"frequency_cm-1": 324, "symmetry": "B2g", "allowed_in": "Raman", "gruneisen_parameter": 1.36, "slope_cm-1_per_GPa": 7.8, "kinetic_energy_and_motion": "Si 97%; stretches Si–Si"}, {"frequency_cm-1": 324, "symmetry": "B1g", "allowed_in": "Raman", "gruneisen_parameter": 2.19, "slope_cm-1_per_GPa": 12.5, "kinetic_energy_and_motion": "Si 95%; stretches Si–Si"}, {"frequency_cm-1": 327, "symmetry": "B3g", "allowed_in": "Raman", "gruneisen_parameter": 2.05, "slope_cm-1_per_GPa": 11.8, "kinetic_energy_and_motion": "Si 89%; stretches Si–Si"}, {"frequency_cm-1": 332, "symmetry": "B1u", "allowed_in": "infrared", "gruneisen_parameter": 1.35, "slope_cm-1_per_GPa": 7.9, "kinetic_energy_and_motion": "Si 71%, Mg 28%"}, {"frequency_cm-1": 334, "symmetry": "Ag", "allowed_in": "Raman", "gruneisen_parameter": 1.32, "slope_cm-1_per_GPa": 7.8, "kinetic_energy_and_motion": "Si 86%; stretches Si–Si"}, {"frequency_cm-1": 373, "symmetry": "B1u", "allowed_in": "infrared", "gruneisen_parameter": 1.57, "slope_cm-1_per_GPa": 10.3, "kinetic_energy_and_motion": "Si 95%; stretches Si–Si"}, {"frequency_cm-1": 380, "symmetry": "Ag", "allowed_in": "Raman", "gruneisen_parameter": 1.51, "slope_cm-1_per_GPa": 10.1, "kinetic_energy_and_motion": "Si 98%; stretches Si–Si"}, {"frequency_cm-1": 381, "symmetry": "B3u", "allowed_in": "infrared", "gruneisen_parameter": 1.49, "slope_cm-1_per_GPa": 10.0, "kinetic_energy_and_motion": "Si 94%; stretches Si–Si"}, {"frequency_cm-1": 386, "symmetry": "B2g", "allowed_in": "Raman", "gruneisen_parameter": 1.5, "slope_cm-1_per_GPa": 10.2, "kinetic_energy_and_motion": "Si 95%; stretches Si–Si"}, {"frequency_cm-1": 420, "symmetry": "B1u", "allowed_in": "infrared", "gruneisen_parameter": 1.21, "slope_cm-1_per_GPa": 8.9, "kinetic_energy_and_motion": "Si 97%; stretches Si–Si"}, {"frequency_cm-1": 422, "symmetry": "B3u", "allowed_in": "infrared", "gruneisen_parameter": 1.21, "slope_cm-1_per_GPa": 9.0, "kinetic_energy_and_motion": "Si 96%; stretches Si–Si"}, {"frequency_cm-1": 436, "symmetry": "Ag", "allowed_in": "Raman", "gruneisen_parameter": 1.17, "slope_cm-1_per_GPa": 8.9, "kinetic_energy_and_motion": "Si 99%; stretches Si–Si"}, {"frequency_cm-1": 436, "symmetry": "B2g", "allowed_in": "Raman", "gruneisen_parameter": 1.14, "slope_cm-1_per_GPa": 8.8, "kinetic_energy_and_motion": "Si 98%; stretches Si–Si"}], "bulk_modulus_GPa": 57, "percent_change_of_axes_for_1_percent_of_volume": {"a": 0.33, "b": 0.34, "c": 0.33}}, "ground_state": {"method": "r²SCAN", "program": "dft", "energy_above_hull_meV_per_atom": 0, "magnetic_order": "none"}, "notes_on_the_results": {"notes": ["If it's really a metal, free electrons largely hide the infrared lines.", "A separate calculation of its harmonic spectrum, by frozen waves, found no imaginary mode at its own wavevectors."]}, "run_times": {"this_property": ["r²SCAN relaxation in a fixed cell, 6 runs (32 atoms, 144 k-points): from 47 s (3 steps) to 2.0 min (6 steps) on 16 vCPUs (Intel Xeon), summing to 7.9 min.", "r²SCAN DFPT Γ-point phonons with their ground state, 3 runs (32 atoms, 144 k-points): 2.5 to 2.9 h each on 16 vCPUs (Intel Xeon), summing to 8.1 h.", "Together these used 132 vCPU-hours."]}}